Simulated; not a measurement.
{"series": "dissociative adsorption, as the face changes (reaction: N₂H₄(g) → NH₂* + NH₂*; crystal: GaN; cover of the other sites: none)", "what_changes": "the face", "about": "These values are gathered from the members' own records, and the series may have further members that aren't given here. A pair of members is compared in the methods that have both. The methods disagree on it if two put it in opposite orders, each by more than any stated margin, and it's otherwise too close to tell if one is within that margin. Signs are counted likewise. A percentage is null where the mean size is within the margin. Agreement between methods doesn't show that they're right.", "quantities": [{"quantity": "the barrier from the lowest earlier minimum on the surface to the saddle, in eV"}, {"quantity": "the largest rise on the whole way from the reactants to the products, any desorption included, in eV"}, {"quantity": "the saddle's energy from the gas, in eV"}, {"quantity": "the adsorption energy, in eV", "methods_and_checks": ["Plane-wave PAW DFT on slabs in the DFT code, with no zero-point terms. A learned potential proposed the structures, r²SCAN+rVV10 converged them, and any other method is a single point on those. This sort of step missed our check against measurements. Against 3 measured activation energies of hydrides' and HCl's sticking on Si(001) and Ge(001), with zero-point terms added and the lowest of our mechanisms for each, r²SCAN+rVV10 was off by 0.33 eV on average (98% of their mean size), and too low in each. On the same structures the error was 0.26 eV (77%) in HSE06-D3(BJ), 0.21 eV (62%) in rev-vdW-DF2, 0.19 eV (57%) in RPBE. An apparent activation energy of sticking is only a rough measure of the saddle's energy from the gas. RPBE has no dispersion term, so can put a state that dispersion binds, as it does a large adsorbed molecule, far too high. The methods' agreement is therefore also counted without it."], "members": [{"member": "(000-1)-2×2 with metal adatoms, at an adatom and the nearest rest atom (bare Ga and bare N)", "r²SCAN+rVV10": -1.88, "HSE06-D3(BJ)": -1.9, "rev-vdW-DF2": -1.62, "RPBE": -1.07}, {"member": "(0001)-2×2 with metal adatoms, at an adatom and the nearest rest atom (bare Ga and bare Ga)", "r²SCAN+rVV10": -1.91, "HSE06-D3(BJ)": -1.9, "rev-vdW-DF2": -1.64, "RPBE": -0.91}, {"member": "(10-10), at two bonded surface atoms (bare Ga and bare N)", "note": "Its own record lists a doubt.", "r²SCAN+rVV10": -2.18, "HSE06-D3(BJ)": -2.11, "rev-vdW-DF2": -2.01, "RPBE": -1.23, "ωB97M-V": -2.11}], "agreement": {"margin": 0.03, "all methods but RPBE": {"on_each_member's_sign": {"agree": 3, "disagree": 0}, "on_each_pair's_order": {"agree": 2, "disagree": 0, "too_close_to_tell": 1}}, "all methods": {"on_each_member's_sign": {"agree": 3, "disagree": 0}, "on_each_pair's_order": {"agree": 2, "disagree": 0, "too_close_to_tell": 1}}, "HSE06-D3(BJ) against r²SCAN+rVV10": {"on_each_member's_sign": {"agree": 3, "disagree": 0}, "on_each_pair's_order": {"agree": 2, "disagree": 0, "too_close_to_tell": 1}, "mean_difference": 0.02, "mean_absolute_difference_as_percent_of_the_mean_size": 1.7, "mean_absolute_difference_in_changes_between_members_as_percent_of_their_mean_size": 30.0}, "rev-vdW-DF2 against r²SCAN+rVV10": {"on_each_member's_sign": {"agree": 3, "disagree": 0}, "on_each_pair's_order": {"agree": 2, "disagree": 0, "too_close_to_tell": 1}, "mean_difference": 0.233, "mean_absolute_difference_as_percent_of_the_mean_size": 11.7, "mean_absolute_difference_in_changes_between_members_as_percent_of_their_mean_size": 33.3}, "RPBE against r²SCAN+rVV10": {"on_each_member's_sign": {"agree": 3, "disagree": 0}, "on_each_pair's_order": {"agree": 2, "disagree": 0, "too_close_to_tell": 1}, "mean_difference": 0.92, "mean_absolute_difference_as_percent_of_the_mean_size": 46.2, "mean_absolute_difference_in_changes_between_members_as_percent_of_their_mean_size": 63.3}}}, {"quantity": "the reaction energy, in eV", "methods_and_checks": ["Plane-wave PAW DFT on slabs in the DFT code, with no zero-point terms. A learned potential proposed the structures, r²SCAN+rVV10 converged them, and any other method is a single point on those. This sort of step missed our check against measurements. Against 3 measured activation energies of hydrides' and HCl's sticking on Si(001) and Ge(001), with zero-point terms added and the lowest of our mechanisms for each, r²SCAN+rVV10 was off by 0.33 eV on average (98% of their mean size), and too low in each. On the same structures the error was 0.26 eV (77%) in HSE06-D3(BJ), 0.21 eV (62%) in rev-vdW-DF2, 0.19 eV (57%) in RPBE. An apparent activation energy of sticking is only a rough measure of the saddle's energy from the gas. RPBE has no dispersion term, so can put a state that dispersion binds, as it does a large adsorbed molecule, far too high. The methods' agreement is therefore also counted without it."], "members": [{"member": "(000-1)-2×2 with metal adatoms, at an adatom and the nearest rest atom (bare Ga and bare N)", "r²SCAN+rVV10": -2.97, "HSE06-D3(BJ)": -3.05, "rev-vdW-DF2": -2.69, "RPBE": -2.17}, {"member": "(0001)-2×2 with metal adatoms, at an adatom and the nearest rest atom (bare Ga and bare Ga)", "r²SCAN+rVV10": -3.93, "HSE06-D3(BJ)": -3.86, "rev-vdW-DF2": -3.48, "RPBE": -2.99}, {"member": "(10-10), at two bonded surface atoms (bare Ga and bare N)", "note": "Its own record lists a doubt.", "r²SCAN+rVV10": -2.53, "HSE06-D3(BJ)": -2.46, "rev-vdW-DF2": -2.35, "RPBE": -1.72, "ωB97M-V": -2.54}], "agreement": {"margin": 0.03, "all methods but RPBE": {"on_each_member's_sign": {"agree": 3, "disagree": 0}, "on_each_pair's_order": {"agree": 3, "disagree": 0}}, "all methods": {"on_each_member's_sign": {"agree": 3, "disagree": 0}, "on_each_pair's_order": {"agree": 3, "disagree": 0}}, "HSE06-D3(BJ) against r²SCAN+rVV10": {"on_each_member's_sign": {"agree": 3, "disagree": 0}, "on_each_pair's_order": {"agree": 3, "disagree": 0}, "mean_difference": 0.02, "mean_absolute_difference_as_percent_of_the_mean_size": 2.3, "mean_absolute_difference_in_changes_between_members_as_percent_of_their_mean_size": 10.7}, "rev-vdW-DF2 against r²SCAN+rVV10": {"on_each_member's_sign": {"agree": 3, "disagree": 0}, "on_each_pair's_order": {"agree": 3, "disagree": 0}, "mean_difference": 0.303, "mean_absolute_difference_as_percent_of_the_mean_size": 9.7, "mean_absolute_difference_in_changes_between_members_as_percent_of_their_mean_size": 19.3}, "RPBE against r²SCAN+rVV10": {"on_each_member's_sign": {"agree": 3, "disagree": 0}, "on_each_pair's_order": {"agree": 3, "disagree": 0}, "mean_difference": 0.85, "mean_absolute_difference_as_percent_of_the_mean_size": 27.0, "mean_absolute_difference_in_changes_between_members_as_percent_of_their_mean_size": 10.0}}}]}